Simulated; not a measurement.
{"formula": "LaCo3Cu2", "space_group": "P6/mmm", "property": "magnetic ground state among collinear orders", "method": {"name": "r²SCAN", "program": "dft", "known_error": "On metals of V to Ni other than oxides and halides in our tests, it told rightly whether a magnet has a net moment or is an antiferromagnet in 82 of 96, made strong magnets' net moments 14% too large on average, and gave moments to 13 of 22 that have no magnetic order. Its competing phases and elements may have used any of our builds. Put on one zero, their energies agreed within 0.13 meV per atom in nine of ten, but about one magnetic run in fifty ended in another state."}, "notes": ["The moments are spins alone, and a site's is that within a sphere whose radius is about 0.4 of its atom's shortest bond.", "r²SCAN puts the magnetic metals Cr, Fe and Co too low in energy beside many of their compounds, so one that has been made can seem unstable, most of all where that element is among its competing phases.", "Plain r²SCAN's moments in the antiferromagnetic metals that we tested were about right where the measured ones are large, but 1 to 2 μB too high where those are about 2 μB or less. Plain r²SCAN also gives moments, small or large, to many metals that have no magnetic order."], "caution": "Some of these results are doubtful; see the notes after them.", "structure": {"cell": {"a": 5.004, "c": 4.129}, "sites": [["La", "1a", 0, 0, 0], ["Co", "3g", 0.5, 0, 0.5], ["Cu", "2c", "1/3", "2/3", 0]], "relaxed_in": "r²SCAN", "starting_structure": "a calculated one from the Alexandria database"}, "values": {"magnetic_order": "antiferromagnetic", "kind_of_order_is_decided_in_this_method": true, "net_moment_μB_per_formula_unit": 0.0, "site_moments_μB": {"Co": [1.72, -1.72]}, "list_of_orders": [{"order": "the ground state's order (spins opposed in none of the Co–Co pairs at 2.49 Å, all at 4.17 Å and none at 4.31 Å)", "energy_meV_per_magnetic_atom": -41}, {"order": "parallel spins", "energy_meV_per_magnetic_atom": 0}, {"order": "spins opposed in 1/3 of the Co–Co pairs at 2.49 Å, none at 4.17 Å and 2/3 at 4.31 Å", "energy_meV_per_magnetic_atom": 100}, {"order": "spins opposed in 1/3 of the Co–Co pairs at 2.49 Å, all at 4.17 Å and 2/3 at 4.31 Å", "energy_meV_per_magnetic_atom": 125}]}, "ground_state": {"method": "r²SCAN", "program": "dft", "energy_above_hull_meV_per_atom": 58}, "notes_on_the_results": {"notes": ["By their coarse meshes of k-points, the list's energies can be several meV off.", "Spins are parallel out to 2.50 Å, and opposed in all of the Co–Co pairs at 4.13 Å and in none at 4.33 Å. The spins form alternating (001) layers, 4.1 Å apart.", "This is the lowest state found from nine collinear starts. The list's distances and energies, per Co, are from rougher runs with fewer k-points, on the structure relaxed from parallel spins. With the two compared states relaxed and with the full k-points, this state lies 43 meV per Co below parallel spins. The list leaves out further states, from +185 up."]}}